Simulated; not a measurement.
{"formula": "Zn2WO4", "space_group": "C2/c", "property": "point defect", "of": {"defect": "interstitial O"}, "method": {"name": "r²SCAN supercell at one k-point, searched from several starting structures in PBEsol, corrected for its size, and set against HSE06's band edges", "program": "VASP 6.6.1, with our DFT code for the band edges and the permittivity, and pydefect 0.10.1 for the correction"}, "notes": ["Charges from 0 to −2 were calculated, in a supercell of 70 atoms whose images lie 10.2 Å apart. There, at one mean-value k-point, away from Γ, VASP relaxed nine defect structures with PBEsol, and then, with r²SCAN, the best at each charge that the defect held. A relaxation stops, often at its first step in the second functional, once it is predicted to gain under 4 meV more in the first or 8 meV in the second, and that gain is counted. One that runs out of steps may have up to 50 meV left. The size correction (after Kumagai and Oba) uses a static permittivity of 13 to 31 by axis.", "Only its likeliest places were calculated, so a lower one may have been missed. Only the nearest neighbours are listed, so longer bonds may be left out.", "The remaining notes are on the crystal's structure and ground state.", "The gap in r²SCAN is typically 20 to 30% too narrow, by our tests."], "caution": "Some of these results are doubtful; see the notes after them.", "structure": {"cell": {"a": 7.924, "b": 10.906, "c": 4.787, "beta": 115.23}, "sites": [["Zn", "8f", 0.1433, 0.1192, 0.4662], ["W", "4e", 0, 0.6029, 0.25], ["O", "8f", 0.1522, 0.4502, 0.1577], ["O", "8f", 0.1512, 0.2948, 0.676]], "relaxed_in": "r²SCAN", "starting_structure": "a calculated one from the Open Quantum Materials Database"}, "values": {"host_band_gap_eV": 1.87, "stable_charges": [0], "further_charges_may_be_stable": true, "transition_levels": [], "formation_energy_with_fermi_level_at_valence_band_top_eV": {"0": 0.27, "-2": 4.14}, "formation_energy_with_fermi_level_in_mid_gap_eV": 0.27, "growth_for_these_energies": {"favours_the_defect": "most", "chemical_potentials_from_elements_at_0_K_eV": {"O": -3.16}, "in_equilibrium_with": ["the phases into which the crystal would decompose, in its place", "solid ZnO from the Materials Project", "solid Zn₂W₃O₈ from our own calculations", "solid ZnWO₄ from the Materials Project"]}, "opposite_growth": {"chemical_potentials_from_elements_at_0_K_eV": {"O": -3.21}, "in_equilibrium_with": ["the phases into which the crystal would decompose, in its place", "elemental W", "solid ZnO from the Materials Project", "solid Zn₂W₃O₈ from our own calculations"], "adds_to_formation_energy_eV": 0.05}}, "ground_state": {"method": "r²SCAN", "program": "our DFT code", "energy_above_hull_meV_per_atom": 92, "magnetic_order": "none"}, "notes_on_the_results": {"notes": ["Aligned by the mean electrostatic potential, HSE06's valence-band top lies 0.14 eV below r²SCAN's, and its conduction-band bottom 0.36 eV above r²SCAN's, whose gap is 1.37 eV with the supercell's settings. These values leave out spin–orbit coupling, which narrows the ground state's gap by 0.05 eV. Unless it is said below, a deep level stays put while those edges move, so its depth changes by that edge's shift.", "The defect is neutral at every Fermi level, with no level in the gap. No negative state was found to be stable in the gap (though the crossing (0/−2) lies only 0.07 eV inside the conduction band).", "At a charge of 0, it has 4 Zn at 1.88 to 2.09 Å.", "At a charge of −2 it or the atoms near it can rearrange, but the best such structure that was found misses being stable by 0.13 eV where it comes nearest: it has 3 Zn at 1.88 to 1.96 Å, and 2 Zn atoms have moved 0.8 to 0.9 Å off their sites.", "These energies put the crystal 92 meV per atom above its competing phases of other formulas, so it is taken as level with them, which narrows the chemical potentials' range or fixes them. From its element at 0 K, whatever else that would form, it costs 3.16 eV less.", "No run was made at a positive charge, since the search stops where PBEsol shows no level of the defect's own for more holes, so such a state isn't ruled out.", "O₂ is taken as no richer than at 1000 K and 1 bar, and all else is at 0 K. No growth is in equilibrium with so unstable a crystal. Its own atoms' chemical potentials are on average 0.09 eV higher than those that are used, and one element's may be many times that, which would shift the formation energies, but not the levels."], "on_the_method": {"known_error": "This sort of defect wasn't checked systematically, but donors' levels deeper than 0.1 eV were 0.4 eV from measured ones on average, and anion vacancies' 0.6 eV; formation energies were 0.5 eV off for Schottky and Frenkel pairs, nearly all in halides, and a like calculation of neutral oxygen vacancies was 0.8 eV off."}}, "run_times": {"this_property": ["Our DFT code, r²SCAN single point (14 atoms, 60 k-points): 7 s on 4 vCPUs (AMD EPYC).", "Our DFT code, HSE06 single point with band energies (14 atoms, 90 k-points, bands at 4 k-points): 2.4 min on 16 vCPUs (AMD EPYC).", "Our DFT code, r²SCAN single point with band energies (14 atoms, 96 k-points, bands at 4 k-points): 11 s on 4 vCPUs (AMD EPYC).", "Our DFT code, r²SCAN DFPT Γ-point phonons, permittivity and Born charges with their ground state (14 atoms, 144 k-points, further k-points of its own for the field's response): 2.7 min on 16 vCPUs (AMD EPYC).", "pydefect, finite-size charge corrections, 5 runs: 2 s each on 4 vCPUs (AMD EPYC), summing to 10 s.", "Its runs, timed or not, include those on the perfect crystal, and any on an element, but not those behind its hull of competing phases."]}}